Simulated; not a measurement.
{"formula": "Co5Pd", "space_group": "Cmmm", "property": "relaxed structure and formation energy", "method": {"name": "r²SCAN", "program": "dft", "known_error": "On magnetic metals in our tests, it missed measured formation enthalpies by 0.08 eV per atom and volumes by 2% on average. Its competing phases and elements may have used any of our builds. Put on one zero, their energies agreed within 0.13 meV per atom in nine of ten, but about one magnetic run in fifty ended in another state."}, "notes": ["A learned potential took the relaxation's first steps, and DFT finished it. No distortion of lower symmetry was looked for, except any that an order of spins or orbitals brings, so the crystal may be unstable against one.", "The hull is built from a list of measured and predicted phases of these elements, in the same method. Most of those were relaxed by a learned potential and then loosely by DFT, which in a few left the potential's cell as it was.", "In our tests the cohesive energies of 22 transition metals missed by 0.4 eV per atom on average, and a compound carries its elements' errors in proportion.", "The states at the Fermi level are averaged over about 0.1 eV.", "A label such as Co1 counts that element's sites, in the structure's order.", "The formation energy is relative to ferromagnetic fcc Co (lower in r²SCAN than its usual form) and fcc Pd (ferromagnetic in r²SCAN, unlike the real metal; the moments lower that metal by about 10 meV per Pd atom).", "r²SCAN puts the magnetic metals Cr, Fe and Co too low in energy beside many of their compounds, so one that has been made can seem unstable, most of all where that element is among its competing phases. In our tests, the formation energies of CoSb, Co₂P, Zr₂Co, HfCo₂, FeGe, FeSi and Cr₃Si lay about 0.1 to 0.2 eV per atom above measured ones, but those of Pt's alloys with Cr or Fe (CrPt₃, FePt, FePt₃ and Fe₃Pt) lay about as far below.", "r²SCAN can give a metal moments that are too large, or that the real one lacks, and can choose the wrong order."], "structure": {"cell": {"a": 3.624, "b": 10.583, "c": 3.635}, "sites": [["Co", "2a", 0, 0, 0], ["Co", "4i", 0, 0.3286, 0], ["Co", "4j", 0, 0.172, 0.5], ["Pd", "2c", 0.5, 0, 0.5]], "relaxed_in": "r²SCAN", "before_relaxation": {"source": "a calculated one from the Alexandria database", "space_group": "Cmmm", "cell": {"a": 3.63, "b": 10.676, "c": 3.646}, "sites": [["Co", "2a", 0, 0, 0], ["Co", "4i", 0, 0.3279, 0], ["Co", "4j", 0, 0.1732, 0.5], ["Pd", "2c", 0.5, 0, 0.5]]}}, "values": {"formation_energy_eV_per_atom": 0.048, "energy_above_hull_meV_per_atom": 55, "cohesive_energy_eV_per_atom": 4.57, "band_gap_eV": 0.0, "states_at_fermi_level_per_eV_per_atom": 0.88, "unenhanced_sommerfeld_coefficient_mJ_per_K2_per_mol_of_atoms": 2.07, "density_g_per_cm3": 9.55, "volume_Å3_per_atom": 11.62, "magnetic_order": "ferromagnetic", "kind_of_order_is_decided_in_this_method": true, "net_moment_μB_per_formula_unit": 9.77, "dimensions_of_bonding": 3, "is_polar": false, "nearest_neighbours_Å": {"Co–Co": 2.45, "Co–Pd": 2.57}, "neighbours": {"Co1": "8 Co (4 at 2.56 and 4 at 2.57 Å) and 4 Pd at 2.57 Å [cuboctahedron]", "Co2": "10 Co (4 at 2.46, 2 at 2.56 and 4 at 2.57 Å) and 2 Pd at 2.57 Å [cuboctahedron]", "Co3": "10 Co (2 at 2.45, 2 at 2.46 and 6 at 2.57 Å) and 2 Pd at 2.57 Å [cuboctahedron]", "Pd": "12 Co at 2.57 Å [cuboctahedron]"}, "shortest_distances_of_other_pairs_Å": {"Pd–Pd": 3.62}, "lowest_mixture_of_other_formulas": [{"formula": "Co", "share_of_atoms": 0.75}, {"formula": "CoPd2", "space_group": "I4/mmm", "share_of_atoms": 0.25, "formation_energy_eV_per_atom": -0.025, "structure_is_from": "Alexandria"}], "energy_above_that_mixture_meV_per_atom": 55}, "notes_on_the_results": {"notes": ["Another structure of this formula, one from Alexandria in space group P-62m, lies 13 meV per atom above the crystal."]}, "run_times": {"relaxation_and_ground_state": ["The learned potential PET-OMat, first guess at the structure, which DFT may not use (6 atoms): 9 s on 4 vCPUs (AMD EPYC).", "r²SCAN single point, 12 runs (6 atoms): from 10 s (648 k-points, light settings) to 44 s (1,344 k-points, spin-polarised) on 4 vCPUs (AMD EPYC), summing to 4.3 min.", "r²SCAN single point, 20 runs (12 atoms, spin-polarised): from 9 s (324 k-points, light settings) to 52 s (378 k-points, light settings) on 16 vCPUs (AMD EPYC), summing to 7.1 min.", "r²SCAN relaxation, 7 runs (spin-polarised): from 11 s (6 atoms, 540 k-points, 2 steps) to 42 s (12 atoms, 300 k-points, 6 steps) on 16 vCPUs (AMD EPYC), summing to 2.7 min.", "r²SCAN single point (12 atoms, 324 k-points, spin-polarised, light settings): 3.2 min on 16 vCPUs (AMD EPYC).", "r²SCAN single point with band energies (6 atoms, 1,344 k-points, bands at 492 k-points, spin-polarised): 21 s on 16 vCPUs (AMD EPYC).", "Together these used 3.9 vCPU-hours."]}}